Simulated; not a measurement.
{"property": "binding energies and charge levels of a defect pair", "host": "monoclinic HfO₂", "formula": "HfO2", "space_group": "P2_1/c", "defect": "S on a site of O next to W on a site of Hf", "symbol": "S_O–W_Hf", "method": "The defects' values and the gaps are calculated by DFT, and not measured. The main ones are the hybrid HSE06's, with PBE0's and r²SCAN's beside them where those were obtained. The program is the DFT code, a plane-wave PAW code, at 420 eV, with one mean-value k-point in each supercell. In every functional the cell is held at r²SCAN's lattice, and the host's sites and the distances between them are r²SCAN's. At each charge r²SCAN relaxed many starts in the small cell (sites, bonds made or broken, spins and random moves), and the best of those in the main cell. HSE06 then relaxed the best few at the charges that might be stable, with further starts where a carrier might settle on one atom. PBE0, whose gap is wider, relaxed HSE06's lowest states again. Charged cells have Kumagai and Oba's correction (Phys. Rev. B 89, 195205), by our own code, with the static permittivity. Band edges are the perfect crystal's in the same functional, a hybrid's from a coarse mesh plus r²SCAN's change to a fine one, and they aren't shifted to the measured gap. As a check of the size, r²SCAN's lowest structures were relaxed again in the large cell. There is no spin–orbit coupling, dispersion term or vibrational energy. Each run's spin is collinear and fixed. Open shells with no net spin were tried only on dangling bonds in a covalent crystal, or where some moments had turned over by themselves. Holes on separate anions were mostly tried only with parallel spins, so their net spin is undecided.", "known_error": "Against 60 measured levels of pairs, most of them in Si and none a deep one in an oxide, this method's HSE06 missed by 0.09 eV on average and by at most 0.42, so close levels or spins may be in the wrong order, and 14 of the 60 came out metastable or at or beyond a band's edge. Against 18 measured binding energies HSE06 missed by 0.21 eV on average and by at most 0.74, nearly always binding too strongly. Other functionals' values weren't checked against measurements. Levels in wide-gap oxides and nitrides are probably less sure, since they move with the share of exact exchange. The large cell moved about 95% of r²SCAN's levels and bindings by 0.09 eV or less, though it tends to move a layered host's further. Searching 61 defects again, with three times the random moves, found a lower state in HSE06 for 5 of them, by 0.2 to 0.5 eV, and at 7 of 183 stable charges.", "definitions": "The two parts are nearest neighbours of their kinds of site, and an interstitial lies beside its partner or on an atom beside it. A binding energy is the separate parts' energy less the pair's, so it's positive where they attract. At a fixed charge the parts share it in the cheapest way that their counted states allow, which may leave a hole (h⁺) or an electron (e⁻) to the crystal. At a given Fermi level each has its own stable charge, and electrons come and go at that level. A neutral defect is the lowest of its neutral state and its charged ones with their carriers given to the crystal, at the band's edge or self-trapped. Each charge has the lowest sites, shape and spin that were found for it, so a level may join states on unlike sites. Levels are thermodynamic. Stable charges, structures and unlabelled values are HSE06's. A level at or just beyond an edge is of a localised state, and may lie inside the real gap, above all where HSE06's is too narrow. Another functional's values are for the same charges, from its own valence band, and may lie outside its own gap. They're left out where no such state was obtained in it, or its lowest isn't counted. A state isn't counted if a carrier has over 30% of its weight spread on the far half of the atoms, so shallow, hydrogen-like levels are missing, and such a donor or acceptor shows as charged across the gap. Nor is one in which the host breaks down at an extreme charge, by joining its anions with more holes than the parts bring or by further atoms leaving their sites, though most that have a milder charge's shape do count, as do most pairs with v_O at +2. Such states weren't searched in full. A state's energy is its cell's less the perfect cell's, with its electrons exchanged at the valence band's top and no reservoir for its atoms. Its nearest atoms are in Å from its middle. An atom's moment is the spin in its share of the cell, which can be a neighbour's dangling bond's. A small v is a vacancy.", "notes_with_values_in_HSE06_unless_they_name_another_method": ["Some of these results are doubtful; see the notes after them."], "band_gap_eV": {"HSE06": 5.69, "PBE0": 6.45, "r2SCAN": 4.59}, "binding_energies": {"at_fixed_charge": [{"reaction": "S_O(+6) + W_Hf(+2) → S_O–W_Hf(+8)", "doubt": "Undecided, since in HSE06 it would move by -0.8 eV with the rearranged states that aren't counted.", "binding_eV": {"HSE06": -2.05, "PBE0": -2.04, "r2SCAN": -1.95, "r2SCAN_in_the_large_cell": -2.31}}, {"reaction": "S_O(+4) + W_Hf(+2) → S_O–W_Hf(+6)", "doubt": "Undecided, since in HSE06 it would move by +0.8 eV with the rearranged states that aren't counted.", "binding_eV": {"HSE06": -1.33, "PBE0": -1.33, "r2SCAN": -1.34, "r2SCAN_in_the_large_cell": -1.52}}, {"reaction": "S_O(+2) + W_Hf(+2) → S_O–W_Hf(+4)", "binding_eV": {"HSE06": -0.67, "PBE0": -0.68, "r2SCAN": -0.67, "r2SCAN_in_the_large_cell": -0.71}}, {"reaction": "S_O(0) + W_Hf(+2) → S_O–W_Hf(+2)", "binding_eV": {"HSE06": 0.39, "PBE0": 0.39, "r2SCAN": 0.37, "r2SCAN_in_the_large_cell": 0.34}}, {"reaction": "S_O(0) + W_Hf(+1) → S_O–W_Hf(+1)", "binding_eV": {"HSE06": 0.43, "PBE0": 0.42, "r2SCAN": 0.39, "r2SCAN_in_the_large_cell": 0.4}}, {"reaction": "S_O(0) + W_Hf(0) → S_O–W_Hf(0)", "binding_eV": {"HSE06": 0.65, "PBE0": 0.65, "r2SCAN": 0.64, "r2SCAN_in_the_large_cell": 0.65}}, {"reaction": "S_O(0) + W_Hf(-1) → S_O–W_Hf(-1)", "binding_eV": {"HSE06": 1.08, "PBE0": 1.07, "r2SCAN": 1.05, "r2SCAN_in_the_large_cell": 1.07}}, {"reaction": "S_O(0) + W_Hf(-3) → S_O–W_Hf(-3)", "binding_eV": {"HSE06": 1.42, "PBE0": 1.4, "r2SCAN": 1.63, "r2SCAN_in_the_large_cell": 1.66}}, {"reaction": "S_O(-1) + W_Hf(-3) → S_O–W_Hf(-4)", "binding_eV": {"HSE06": 1.47, "PBE0": 1.48, "r2SCAN": 1.68}}], "by_fermi_level_in_HSE06": [{"fermi_level": "the host's own trapped hole's", "reaction": "S_O(+8) + W_Hf(+2) + 2 e⁻ → S_O–W_Hf(+8)", "binding_eV": {"HSE06": -2.67}}, {"fermi_level": "mid-gap", "reaction": "S_O(0) + W_Hf(+1) → S_O–W_Hf(+1)", "binding_eV": {"HSE06": 0.43}}, {"fermi_level": "the conduction band's bottom", "reaction": "S_O(-1) + W_Hf(-3) → S_O–W_Hf(-4)", "binding_eV": {"HSE06": 1.47}}], "between_neutral_defects_in_HSE06": {"binding_eV": {"HSE06": 0.65}, "with_their_carriers_in_the_crystal": []}}, "stable_charges_in_HSE06": [8, 6, 4, 2, 1, 0, -1, -3, -4], "charge_transition_levels": [{"transition": "(+8/+6)", "above_valence_band_eV": {"HSE06": 0.66, "PBE0": 1.04, "r2SCAN": -0.09, "r2SCAN_in_the_large_cell": -0.17}, "below_conduction_band_in_HSE06_eV": 5.03}, {"transition": "(+6/+4)", "above_valence_band_eV": {"HSE06": 1.13, "PBE0": 1.51, "r2SCAN": 0.34, "r2SCAN_in_the_large_cell": 0.29}, "below_conduction_band_in_HSE06_eV": 4.55}, {"transition": "(+4/+2)", "above_valence_band_eV": {"HSE06": 1.49, "PBE0": 1.87, "r2SCAN": 0.71, "r2SCAN_in_the_large_cell": 0.71}, "below_conduction_band_in_HSE06_eV": 4.19}, {"transition": "(+2/+1)", "above_valence_band_eV": {"HSE06": 2.75, "PBE0": 3.14, "r2SCAN": 2.2, "r2SCAN_in_the_large_cell": 2.16}, "below_conduction_band_in_HSE06_eV": 2.94}, {"transition": "(+1/0)", "above_valence_band_eV": {"HSE06": 3.24, "PBE0": 3.62, "r2SCAN": 2.55, "r2SCAN_in_the_large_cell": 2.56}, "below_conduction_band_in_HSE06_eV": 2.44}, {"transition": "(0/-1)", "above_valence_band_eV": {"HSE06": 4.48, "PBE0": 4.88, "r2SCAN": 3.8, "r2SCAN_in_the_large_cell": 3.79}, "below_conduction_band_in_HSE06_eV": 1.2}, {"transition": "(-1/-3)", "above_valence_band_eV": {"HSE06": 5.36, "PBE0": 5.77, "r2SCAN": 4.49, "r2SCAN_in_the_large_cell": 4.51}, "below_conduction_band_in_HSE06_eV": 0.32}, {"transition": "(-3/-4)", "above_valence_band_eV": {"HSE06": 5.52, "PBE0": 5.91, "r2SCAN": 4.67, "r2SCAN_in_the_large_cell": 4.68}, "below_conduction_band_in_HSE06_eV": 0.17}], "levels_of_metastable_charges_between": [{"transition": "(+8/+7)", "above_valence_band_eV": {"HSE06": 1.28, "r2SCAN": 0.37}, "below_conduction_band_in_HSE06_eV": 4.41}, {"transition": "(+7/+6)", "above_valence_band_eV": {"HSE06": 0.04, "r2SCAN": -0.55}, "below_conduction_band_in_HSE06_eV": 5.65}, {"transition": "(+6/+5)", "above_valence_band_eV": {"HSE06": 1.74, "r2SCAN": 0.87}, "below_conduction_band_in_HSE06_eV": 3.94}, {"transition": "(+5/+4)", "above_valence_band_eV": {"HSE06": 0.52, "r2SCAN": -0.2}, "below_conduction_band_in_HSE06_eV": 5.17}, {"transition": "(+4/+3)", "above_valence_band_eV": {"HSE06": 1.9, "r2SCAN": 1.02}, "below_conduction_band_in_HSE06_eV": 3.78}, {"transition": "(+3/+2)", "above_valence_band_eV": {"HSE06": 1.08, "r2SCAN": 0.4}, "below_conduction_band_in_HSE06_eV": 4.6}, {"transition": "(-1/-2)", "above_valence_band_eV": {"HSE06": 5.42, "r2SCAN": 4.53}, "below_conduction_band_in_HSE06_eV": 0.27}, {"transition": "(-2/-3)", "above_valence_band_eV": {"HSE06": 5.31, "r2SCAN": 4.45}, "below_conduction_band_in_HSE06_eV": 0.38}], "parts_alone": {"S_O": {"stable_charges_in_HSE06": [8, 6, 4, 2, 0, -1], "charge_transition_levels": [{"transition": "(+8/+6)", "above_valence_band_eV": {"HSE06": 0.42, "PBE0": 0.8, "r2SCAN": -0.34, "r2SCAN_in_the_large_cell": -0.28}, "below_conduction_band_in_HSE06_eV": 5.27}, {"transition": "(+6/+4)", "above_valence_band_eV": {"HSE06": 1.02, "PBE0": 1.39, "r2SCAN": 0.22, "r2SCAN_in_the_large_cell": 0.23}, "below_conduction_band_in_HSE06_eV": 4.67}, {"transition": "(+4/+2)", "above_valence_band_eV": {"HSE06": 1.46, "PBE0": 1.84, "r2SCAN": 0.67, "r2SCAN_in_the_large_cell": 0.69}, "below_conduction_band_in_HSE06_eV": 4.22}, {"transition": "(+2/0)", "above_valence_band_eV": {"HSE06": 2.02, "PBE0": 2.41, "r2SCAN": 1.23, "r2SCAN_in_the_large_cell": 1.24}, "below_conduction_band_in_HSE06_eV": 3.66}, {"transition": "(0/-1)", "above_valence_band_eV": {"HSE06": 5.57, "PBE0": 5.98, "r2SCAN": 4.71}, "below_conduction_band_in_HSE06_eV": 0.12}], "levels_of_metastable_charges_between": [{"transition": "(+8/+7)", "above_valence_band_eV": {"HSE06": 1.33, "r2SCAN": 0.43}, "below_conduction_band_in_HSE06_eV": 4.35}, {"transition": "(+6/+5)", "above_valence_band_eV": {"HSE06": 1.72, "r2SCAN": 0.73}, "below_conduction_band_in_HSE06_eV": 3.97}, {"transition": "(+5/+4)", "above_valence_band_eV": {"HSE06": 0.32, "r2SCAN": -0.29}, "below_conduction_band_in_HSE06_eV": 5.37}, {"transition": "(+4/+3)", "above_valence_band_eV": {"HSE06": 2.04, "PBE0": 2.42, "r2SCAN": 1.09, "r2SCAN_in_the_large_cell": 1.15}, "below_conduction_band_in_HSE06_eV": 3.64}, {"transition": "(+3/+2)", "above_valence_band_eV": {"HSE06": 0.88, "PBE0": 1.25, "r2SCAN": 0.25, "r2SCAN_in_the_large_cell": 0.24}, "below_conduction_band_in_HSE06_eV": 4.8}, {"transition": "(+2/+1)", "above_valence_band_eV": {"HSE06": 2.51, "PBE0": 2.9, "r2SCAN": 1.58, "r2SCAN_in_the_large_cell": 1.61}, "below_conduction_band_in_HSE06_eV": 3.18}, {"transition": "(+1/0)", "above_valence_band_eV": {"HSE06": 1.54, "PBE0": 1.92, "r2SCAN": 0.88, "r2SCAN_in_the_large_cell": 0.87}, "below_conduction_band_in_HSE06_eV": 4.15}]}, "W_Hf": {"stable_charges_in_HSE06": [2, 1, 0, -1, -3], "charge_transition_levels": [{"transition": "(+2/+1)", "above_valence_band_eV": {"HSE06": 2.79, "PBE0": 3.16, "r2SCAN": 2.22, "r2SCAN_in_the_large_cell": 2.22}, "below_conduction_band_in_HSE06_eV": 2.9}, {"transition": "(+1/0)", "above_valence_band_eV": {"HSE06": 3.46, "PBE0": 3.85, "r2SCAN": 2.8, "r2SCAN_in_the_large_cell": 2.8}, "below_conduction_band_in_HSE06_eV": 2.22}, {"transition": "(0/-1)", "above_valence_band_eV": {"HSE06": 4.91, "PBE0": 5.31, "r2SCAN": 4.21, "r2SCAN_in_the_large_cell": 4.21}, "below_conduction_band_in_HSE06_eV": 0.78}, {"transition": "(-1/-3)", "above_valence_band_eV": {"HSE06": 5.53, "PBE0": 5.93, "r2SCAN": 4.78, "r2SCAN_in_the_large_cell": 4.81}, "below_conduction_band_in_HSE06_eV": 0.15}], "levels_of_metastable_charges_between": [{"transition": "(-2/-3)", "above_valence_band_eV": {"HSE06": 5.29, "PBE0": 5.68, "r2SCAN": 4.73, "r2SCAN_in_the_large_cell": 4.78}, "below_conduction_band_in_HSE06_eV": 0.4}]}}, "states": [{"method": "HSE06", "charge": 8, "stable_for_fermi_levels_eV": [0.0, 0.66], "net_spin_μB": 0, "structure": "One S lies between the sites, with 3 O at 1.51 to 1.55 Å and 4 Hf at 2.66 to 2.96 Å. One W lies on a 7-fold site of Hf, with 6 O at 1.83 to 2.23 Å. A 3-fold site of O is empty, 2.11 Å from the S and 2.30 Å from the W. Those two atoms are 3.77 Å apart. Of the host's other atoms, these have drawn apart: O–Hf from 2.16 to 3.09 Å and Hf–O from 2.14 to 2.80 Å.", "energy_eV": {"HSE06": 4996.129}, "of_which_Kumagai_Oba_correction_eV": 5.314, "nearest_atoms": ["S 0.17 0.66 1.76", "W -0.47 0.02 -1.90", "O 0.54 0.89 3.21", "O -1.31 1.07 1.82", "O 0.82 1.89 1.06", "O 1.04 0.82 -1.25", "O 0.67 -1.35 -2.39", "O -1.01 1.32 -3.12", "O -1.41 -0.93 -0.59", "O -1.58 -1.03 -3.28", "O -1.46 1.58 -0.66", "Hf -0.99 -2.42 1.01", "Hf 2.41 0.37 0.34", "O -0.18 -1.49 2.72", "O 0.85 -3.14 1.09", "Hf -1.56 -0.26 3.67", "O 2.66 -1.04 1.81", "Hf -0.97 3.18 0.73", "Hf 1.73 2.82 3.06", "O 3.08 -1.11 -0.83"], "next_state_found": {"method": "HSE06", "higher_by_eV": {"HSE06": 0.08}, "net_spin_μB": 0, "structure": "One S lies between the sites, with 3 O at 1.51 to 1.58 Å and 5 Hf at 2.59 to 3.22 Å. One W lies on a 7-fold site of Hf, with 6 O at 1.81 to 2.15 Å. A 3-fold site of O is empty, 2.05 Å from the S and 2.30 Å from the W. Those two atoms are 3.92 Å apart. Of the host's other atoms, these have drawn apart: O–Hf from 2.16 to 3.33 Å."}}, {"method": "HSE06", "charge": 7, "stable_for_fermi_levels_eV": null, "net_spin_μB": 1, "structure": "One S lies between the sites, with 3 O at 1.56 to 1.74 Å and 4 Hf at 2.52 to 3.18 Å. One W lies on a 7-fold site of Hf, with 6 O at 1.82 to 2.17 Å. A 3-fold site of O is empty, 1.95 Å from the S and 2.27 Å from the W. Those two atoms are 3.83 Å apart. Its largest moments, in μB, are 0.50 on S, 0.12 on O and 0.10 on O.", "energy_eV": {"HSE06": 4997.409}, "of_which_Kumagai_Oba_correction_eV": 4.164}, {"method": "HSE06", "charge": 6, "stable_for_fermi_levels_eV": [0.66, 1.13], "net_spin_μB": 0, "structure": "One S lies between the sites, with 2 O at 1.61 to 1.65 Å and 4 Hf at 2.47 to 3.12 Å. One W lies on a 7-fold site of Hf, with 6 O at 1.80 to 2.22 Å. A 3-fold site of O is empty, 1.88 Å from the S and 2.27 Å from the W. Those two atoms are 3.68 Å apart. Of the host's other atoms, these have drawn apart: Hf–O from 2.04 to 2.68 Å.", "energy_eV": {"HSE06": 4997.446}, "of_which_Kumagai_Oba_correction_eV": 3.057, "nearest_atoms": ["S 0.28 0.49 1.71", "W -0.53 0.10 -1.87", "O 0.45 0.95 3.24", "O 0.73 1.94 1.08", "O 0.98 0.84 -1.20", "O -1.07 1.42 -3.07", "O 0.60 -1.30 -2.38", "O -1.53 -0.92 -0.66", "O -1.62 -0.94 -3.30", "O -0.17 -1.42 2.74", "O -1.52 1.60 -0.57", "Hf -1.01 -2.31 1.00", "Hf 2.38 0.44 0.42", "Hf -1.58 0.03 3.50", "O -2.10 1.59 2.09", "O 0.84 -3.04 1.08", "O 2.74 -1.00 1.84"], "next_state_found": {"method": "HSE06", "higher_by_eV": {"HSE06": 0.06}, "net_spin_μB": 0, "structure": "One S lies between the sites, with 3 O at 1.64 to 1.84 Å and 4 Hf at 2.48 to 3.10 Å. One W lies on a 7-fold site of Hf, with 6 O at 1.80 to 2.17 Å. A 3-fold site of O is empty, 1.88 Å from the S and 2.27 Å from the W. Those two atoms are 3.77 Å apart."}}, {"method": "HSE06", "charge": 5, "stable_for_fermi_levels_eV": null, "net_spin_μB": 1, "structure": "One S lies between the sites, with 2 O at 1.60 to 1.64 Å, 1 W at 2.32 Å and 3 Hf at 2.76 to 3.09 Å. One W lies 0.37 Å from a 7-fold site of Hf, with 6 O at 1.93 to 2.28 Å and 1 S at 2.32 Å. A 3-fold site of O is empty, 1.83 Å from the S and 2.35 Å from the W. Those two atoms are 2.32 Å apart. Its largest moments, in μB, are 0.65 on W.", "energy_eV": {"HSE06": 4999.189}, "of_which_Kumagai_Oba_correction_eV": 2.268}, {"method": "HSE06", "charge": 4, "stable_for_fermi_levels_eV": [1.13, 1.49], "net_spin_μB": 0, "structure": "One S lies between the sites, with 1 O at 1.67 Å, 1 W at 2.37 Å and 2 Hf at 2.59 to 2.64 Å. One W lies 0.31 Å from a 7-fold site of Hf, with 6 O at 1.80 to 2.25 Å and 1 S at 2.37 Å. A 3-fold site of O is empty, 1.29 Å from the S and 2.33 Å from the W. Those two atoms are 2.37 Å apart.", "energy_eV": {"HSE06": 4999.71}, "of_which_Kumagai_Oba_correction_eV": 1.472, "nearest_atoms": ["S 0.27 0.78 0.58", "W -0.82 -1.26 0.06", "O 0.19 -0.32 1.83", "O 0.85 -1.92 0.14", "O -1.33 -2.49 -1.27", "O -1.62 -2.50 1.26", "O -1.47 -0.10 -1.48", "O -2.18 -0.06 1.01", "Hf -0.21 1.21 -2.67", "Hf 2.53 1.64 -0.34", "O 1.52 2.12 -2.14", "O 1.20 3.14 0.30", "Hf -1.14 1.26 2.76", "O 0.97 -0.37 -3.19", "O 0.65 2.22 2.95", "O 2.95 0.09 1.05", "O -1.19 2.58 -1.30", "O -1.80 2.64 1.30", "O 3.35 0.05 -1.55"], "next_state_found": {"method": "HSE06", "higher_by_eV": {"HSE06": 0.09}, "net_spin_μB": 0, "structure": "One S lies between the sites, with 1 O at 1.66 Å, 3 Hf at 2.47 to 3.02 Å and 1 W at 2.52 Å. One W lies on a 7-fold site of Hf, with 7 O at 1.88 to 2.24 Å and 1 S at 2.52 Å. A 3-fold site of O is empty, 1.47 Å from the S and 3.69 Å from the W. Those two atoms are 2.52 Å apart."}}, {"method": "HSE06", "charge": 3, "stable_for_fermi_levels_eV": null, "net_spin_μB": 1, "structure": "One W lies on a 7-fold site of Hf, with 6 O at 1.82 to 2.16 Å and 1 S at 2.33 Å. One S lies between the sites, with 7 O at 2.24 to 2.87 Å, 1 W at 2.33 Å and 3 Hf at 2.51 to 2.94 Å. A 3-fold site of O is empty, 2.33 Å from the W and 1.03 Å from the S. Those two atoms are 2.33 Å apart. Its largest moments, in μB, are 0.52 on S and 0.30 on O.", "energy_eV": {"HSE06": 5001.613}, "of_which_Kumagai_Oba_correction_eV": 0.825}, {"method": "HSE06", "charge": 2, "stable_for_fermi_levels_eV": [1.49, 2.75], "net_spin_μB": 0, "structure": "One W lies on a 7-fold site of Hf, with 6 O at 1.84 to 2.16 Å and 1 S at 2.29 Å. One S lies 0.75 Å from a 3-fold site of O, with 1 W at 2.29 Å, 2 Hf at 2.44 to 2.59 Å and 9 O at 2.58 to 3.00 Å. Those two atoms are 2.29 Å apart.", "energy_eV": {"HSE06": 5002.696}, "of_which_Kumagai_Oba_correction_eV": 0.369, "nearest_atoms": ["W -0.52 -1.02 0.09", "S 0.52 1.02 -0.09", "O 1.14 -1.80 0.21", "O -1.00 -2.30 -1.26", "O -1.41 -2.35 1.23", "O -1.95 0.15 0.96", "O -1.39 0.06 -1.53", "O 0.18 -0.46 2.05", "Hf 2.79 1.86 -0.38", "Hf 0.09 1.39 -2.61", "O 1.53 3.42 0.23", "O -1.04 2.93 -1.43", "O 1.85 2.38 -2.27", "O -1.47 2.77 1.22"], "next_state_found": {"method": "HSE06", "higher_by_eV": {"HSE06": 0.1}, "net_spin_μB": 0, "structure": "One S lies 0.50 Å from a 3-fold site of O, with 1 W at 2.27 Å, 2 Hf at 2.41 to 2.50 Å and 8 O at 2.63 to 3.09 Å. One W lies 0.30 Å from a 7-fold site of Hf, with 6 O at 1.92 to 2.11 Å and 1 S at 2.27 Å. Those two atoms are 2.27 Å apart."}}, {"method": "HSE06", "charge": 1, "stable_for_fermi_levels_eV": [2.75, 3.24], "net_spin_μB": 1, "structure": "One S lies on a 4-fold site of O, with 1 W at 2.26 Å, 3 Hf at 2.44 to 2.50 Å and 8 O at 2.61 to 2.95 Å. One W lies on a 7-fold site of Hf, with 6 O at 1.86 to 2.36 Å and 1 S at 2.26 Å. Those two atoms are 2.26 Å apart. Its largest moments, in μB, are 0.73 on W.", "energy_eV": {"HSE06": 5005.445}, "of_which_Kumagai_Oba_correction_eV": 0.097, "nearest_atoms": ["S -0.25 -0.80 -0.76", "W 0.25 0.80 0.76", "O 1.29 2.12 -0.04", "O 0.89 1.24 2.55", "O 1.83 -0.42 0.91", "O -1.32 1.71 1.60", "O -0.95 1.70 -0.97", "O -0.93 -0.92 1.88", "Hf 0.67 -2.59 -2.15", "Hf -2.16 -2.03 0.23", "Hf -1.70 0.18 -2.54", "O -0.08 -1.03 -3.49", "O -2.81 -1.35 -1.71", "O -0.95 -3.58 -1.08", "O 2.38 -1.44 -1.80", "O 1.40 -3.18 -0.20"], "next_state_found": {"method": "HSE06", "higher_by_eV": {"HSE06": 0.04}, "net_spin_μB": 1, "structure": "One W lies on a 7-fold site of Hf, with 6 O at 1.98 to 2.18 Å and 1 S at 2.25 Å. One S lies 0.60 Å from a 3-fold site of O, with 1 W at 2.25 Å, 2 Hf at 2.40 to 2.53 Å and 8 O at 2.65 to 3.05 Å. Those two atoms are 2.25 Å apart. Its largest moments, in μB, are 0.72 on W."}}, {"method": "HSE06", "charge": 0, "stable_for_fermi_levels_eV": [3.24, 4.48], "net_spin_μB": 2, "structure": "One W lies on a 7-fold site of Hf, with 6 O at 2.07 to 2.17 Å and 1 S at 2.28 Å. One S lies 0.67 Å from a 3-fold site of O, with 1 W at 2.28 Å, 2 Hf at 2.39 to 2.54 Å and 9 O at 2.66 to 3.07 Å. Those two atoms are 2.28 Å apart. Its largest moments, in μB, are 1.45 on W.", "energy_eV": {"HSE06": 5008.687}, "of_which_Kumagai_Oba_correction_eV": 0, "nearest_atoms": ["W -1.05 0.42 0.13", "S 1.05 -0.42 -0.13", "O -0.21 0.92 1.95", "O 0.10 2.04 -0.47", "O -2.55 1.48 1.15", "O -2.06 1.35 -1.48", "O -1.54 -1.12 -1.28", "O -1.93 -1.19 1.30", "Hf 2.18 -2.50 -0.40", "Hf 1.62 -0.09 2.32", "O 3.16 -1.29 1.33", "O 1.47 -1.90 -2.43", "O 2.73 1.48 1.15", "O 3.68 -1.22 -1.31"], "next_state_found": {"method": "HSE06", "higher_by_eV": {"HSE06": 0.11}, "net_spin_μB": 2, "structure": "One S lies 0.66 Å from a 3-fold site of O, with 1 W at 2.28 Å, 3 Hf at 2.39 to 3.07 Å and 8 O at 2.64 to 3.03 Å. One W lies on a 7-fold site of Hf, with 6 O at 2.04 to 2.29 Å and 1 S at 2.28 Å. Those two atoms are 2.28 Å apart. Its largest moments, in μB, are 1.45 on W."}}, {"method": "HSE06", "charge": -1, "stable_for_fermi_levels_eV": [4.48, 5.36], "net_spin_μB": 3, "structure": "One S lies 0.54 Å from a 3-fold site of O, with 1 W at 2.29 Å, 2 Hf at 2.40 to 2.50 Å and 8 O at 2.75 to 3.07 Å. One W lies 0.48 Å from a 7-fold site of Hf, with 5 O at 2.02 to 2.20 Å and 1 S at 2.29 Å. Those two atoms are 2.29 Å apart. Its largest moments, in μB, are 2.15 on W, 0.13 on O, 0.12 on O and 0.10 on O.", "energy_eV": {"HSE06": 5013.169}, "of_which_Kumagai_Oba_correction_eV": 0.088, "nearest_atoms": ["S 0.47 0.99 -0.33", "W -0.47 -0.99 0.33", "O 1.35 -1.88 0.33", "O -1.65 -2.42 1.27", "O 0.21 -0.26 2.16", "O -1.11 -2.15 -1.41", "O -2.08 0.35 0.97", "Hf 2.65 1.99 -0.45", "Hf -0.01 1.50 -2.72", "O -1.72 0.53 -1.94", "O 1.45 3.57 0.18", "O 1.78 2.54 -2.35", "O -1.08 3.12 -1.50"], "next_state_found": {"method": "HSE06", "higher_by_eV": {"HSE06": 0.16}, "net_spin_μB": 3, "structure": "One S lies 0.34 Å from a 4-fold site of O, with 1 W at 2.29 Å, 3 Hf at 2.45 to 2.51 Å and 8 O at 2.75 to 3.06 Å. One W lies 0.44 Å from a 7-fold site of Hf, with 5 O at 2.04 to 2.19 Å and 1 S at 2.29 Å. Those two atoms are 2.29 Å apart. Its largest moments, in μB, are 2.10 on W, 0.13 on O, 0.11 on O, 0.11 on O and 0.11 on O."}}, {"method": "HSE06", "charge": -2, "stable_for_fermi_levels_eV": null, "net_spin_μB": 2, "structure": "One S lies 0.43 Å from a 4-fold site of O, with 1 W at 2.35 Å, 3 Hf at 2.48 to 2.52 Å and 8 O at 2.72 to 3.10 Å. One W lies 0.61 Å from a 7-fold site of Hf, with 5 O at 2.06 to 2.22 Å, 1 S at 2.35 Å and 1 Hf at 2.68 Å. Those two atoms are 2.35 Å apart. Its largest moments, in μB, are 1.36 on W, 0.13 on O and 0.10 on O.", "energy_eV": {"HSE06": 5018.585}, "of_which_Kumagai_Oba_correction_eV": 0.337}, {"method": "HSE06", "charge": -3, "stable_for_fermi_levels_eV": [5.36, 5.52], "net_spin_μB": 1, "structure": "One S lies 0.55 Å from a 3-fold site of O, with 2 Hf at 2.37 to 2.51 Å, 1 W at 2.38 Å and 6 O at 2.68 to 2.97 Å. One W lies 0.71 Å from a 7-fold site of Hf, with 5 O at 2.09 to 2.34 Å, 1 S at 2.38 Å and 1 Hf at 2.72 Å. Those two atoms are 2.38 Å apart. Its largest moments, in μB, are 0.83 on W.", "energy_eV": {"HSE06": 5023.895}, "of_which_Kumagai_Oba_correction_eV": 0.763, "nearest_atoms": ["S -0.96 -0.65 0.27", "W 0.96 0.65 -0.27", "O -0.35 1.92 0.75", "O 0.02 0.63 -2.18", "O 2.80 1.42 -1.11", "O 1.89 1.12 1.75", "O 1.84 -1.36 -1.09", "Hf -2.25 -2.61 0.62", "Hf -1.71 -0.31 -2.10", "Hf 1.21 2.25 -2.46", "O -1.57 -2.08 2.66", "O -3.33 -1.50 -1.07", "Hf 2.88 2.64 0.52", "O -2.83 1.28 -0.92", "O 1.47 -1.55 1.72"], "next_state_found": {"method": "HSE06", "higher_by_eV": {"HSE06": 0.25}, "net_spin_μB": 1, "structure": "One S lies 0.72 Å from a 3-fold site of O, with 1 W at 2.31 Å, 3 Hf at 2.38 to 3.06 Å and 7 O at 2.67 to 3.07 Å. One W lies 0.70 Å from a 7-fold site of Hf, with 5 O at 2.06 to 2.51 Å, 1 S at 2.31 Å and 2 Hf at 2.77 Å. Those two atoms are 2.31 Å apart. Of the host's other atoms, these have drawn together: O–Hf from 3.75 to 2.78 Å. Its largest moments, in μB, are 0.71 on W."}}, {"method": "HSE06", "charge": -4, "stable_for_fermi_levels_eV": [5.52, 5.69], "net_spin_μB": 0, "structure": "One S lies 0.75 Å from a 3-fold site of O, with 1 W at 2.33 Å, 3 Hf at 2.38 to 3.03 Å and 5 O at 2.64 to 2.96 Å. One W lies 0.74 Å from a 7-fold site of Hf, with 5 O at 2.10 to 2.57 Å, 1 S at 2.33 Å and 2 Hf at 2.69 to 2.74 Å. Those two atoms are 2.33 Å apart. Of the host's other atoms, these have drawn together: O–Hf from 3.75 to 2.71 Å.", "energy_eV": {"HSE06": 5029.412}, "of_which_Kumagai_Oba_correction_eV": 1.317, "nearest_atoms": ["S -0.89 -0.59 0.46", "W 0.89 0.59 -0.46", "O -0.15 1.92 0.80", "O 0.64 0.39 -2.59", "O 2.80 1.36 -1.11", "O 1.97 -1.41 -1.10", "Hf -2.14 -2.61 0.58", "Hf -1.26 -0.12 -1.93", "O 2.06 1.15 1.75", "Hf 1.32 2.29 -2.57", "O -1.47 -2.13 2.69", "O -3.18 -1.50 -1.07", "O 1.61 -1.54 1.68", "O -2.73 1.28 -0.92"], "next_state_found": {"method": "HSE06", "higher_by_eV": {"HSE06": 0.44}, "net_spin_μB": 0, "structure": "One S lies between the sites, with 3 Hf at 2.34 to 2.54 Å, 1 W at 2.38 Å and 7 O at 2.65 to 2.95 Å. One W lies 0.75 Å from a 7-fold site of Hf, with 4 O at 2.09 to 2.26 Å, 1 S at 2.38 Å and 1 Hf at 2.72 Å. A 3-fold site of O is empty, 1.27 Å from the S and 1.40 Å from the W. Those two atoms are 2.38 Å apart."}}, {"method": "HSE06", "charge": -5, "stable_for_fermi_levels_eV": null, "net_spin_μB": 1, "structure": "One S lies 0.96 Å from a 3-fold site of O, with 1 W at 2.34 Å, 3 Hf at 2.37 to 2.83 Å and 7 O at 2.62 to 3.05 Å. One W lies 0.69 Å from a 7-fold site of Hf, with 5 O at 2.08 to 2.53 Å, 1 S at 2.34 Å and 2 Hf at 2.67 to 2.74 Å. Those two atoms are 2.34 Å apart. Of the host's other atoms, these have drawn together: O–Hf from 3.75 to 2.84 Å. Its largest moments, in μB, are 0.38 on Hf and 0.17 on Hf.", "energy_eV": {"HSE06": 5035.764}, "of_which_Kumagai_Oba_correction_eV": 2.043}], "search": {"charges_tried": [-6, -5, -4, -3, -2, -1, 0, 1, 2, 3, 4, 5, 6, 7, 8], "r2SCAN_relaxations_in_the_small_cell": 944, "r2SCAN_relaxations_in_the_main_cell": 124, "HSE06_relaxations": 57}, "host_crystal": {"lattice": "relaxed in r²SCAN", "primitive_cell_Å": ["5.1140 0.0000 -0.0063", "0.0000 5.1815 0.0000", "-0.8642 0.0000 5.2243"], "atoms_Å": ["Hf 0.8923 0.2168 1.5230", "Hf 3.3574 4.9648 3.6950", "Hf 3.7896 2.8075 1.0828", "Hf 0.4602 2.3740 4.1351", "O -0.1845 3.8465 2.7241", "O 4.4343 1.3350 2.4938", "O 4.0022 1.2557 5.1060", "O 0.2476 3.9258 0.1120", "O 1.6318 0.8613 3.4243", "O 2.6180 4.3202 1.7937", "O 2.1859 3.4521 4.4058", "O 2.0639 1.7294 0.8121"], "static_permittivity_in_r2SCAN_xx_yy_zz": [19.8, 18.3, 15.0], "supercells": {"small": {"atoms": 96, "nearest_image_Å": 10.6}, "main": {"atoms": 144, "nearest_image_Å": 12.4, "matrix": [[-1, 2, -1], [1, 2, 1], [2, -1, -1]], "k_point": [0.23, -0.23, -0.208]}, "large": {"atoms": 288, "nearest_image_Å": 15.9}}}, "notes_on_the_results": {"notes_with_values_in_HSE06_unless_they_name_another_method": ["S_O–W_Hf(+8) moves, in r²SCAN, by +0.27 eV in the large cell, so its energy isn't converged with the size.", "S_O–W_Hf(+8) has a charge correction of 5.3 eV, so its energy is less sure.", "S_O–W_Hf(+8) fits a point charge poorly, so its correction may be off by 0.5 eV, by a rough estimate.", "S_O–W_Hf(+6) has a charge correction of 3.1 eV, so its energy is less sure.", "S_O–W_Hf(+6) fits a point charge poorly, so its correction may be off by 0.3 eV, by a rough estimate.", "S_O–W_Hf(-3) has more electrons than such parts usually hold, near the conduction band, so some may be the host's own.", "S_O–W_Hf(-4) has more electrons than such parts usually hold, near the conduction band, so some may be the host's own.", "S_O–W_Hf(-6) has a state in which atoms of the host have left their sites, which isn't counted, whether the host or a guest holds the further electrons. It would lie under the more positive charges for a Fermi level above 5.51 eV.", "S_O–W_Hf(-5) has a state in which atoms of the host have left their sites, which isn't counted, whether the host or a guest holds the further electrons. It would lie under the more positive charges for a Fermi level above 5.45 eV.", "S_O–W_Hf(+6) has a state in which atoms of the host have joined or left their sites, which isn't counted, whether the host or a guest holds the further holes. It would lie under the less positive charges for a Fermi level below 1.50 eV. The state that is given lies 0.76 eV above it.", "S_O–W_Hf(+8) has a state in which atoms of the host have joined or left their sites, which isn't counted, whether the host or a guest holds the further holes. It would lie under the less positive charges for a Fermi level below 0.99 eV. The state that is given lies 0.67 eV above it.", "S_O(+8) moves, in r²SCAN, by -0.21 eV in the large cell, so its energy isn't converged with the size.", "S_O(+8) has a charge correction of 6.5 eV, so its energy is less sure.", "S_O(+8) fits a point charge poorly, so its correction may be off by 0.3 eV, by a rough estimate.", "S_O(+6) has more of the host's atoms off their sites than at 0, so its further carriers may be held by the rearranged host as much as by the defect.", "S_O(+6) has a charge correction of 3.7 eV, so its energy is less sure.", "S_O(+6) fits a point charge poorly, so its correction may be off by 0.2 eV, by a rough estimate.", "S_O(+6) has a state in which atoms of the host have joined or left their sites, which isn't counted, whether the host or a guest holds the further holes. It would lie under the less positive charges for a Fermi level below 1.60 eV. The state that is given lies 1.44 eV above it.", "W_Hf(-3) has more electrons than such parts usually hold, near the conduction band, so some may be the host's own.", "W_Hf(-4) has a state in which atoms of the host have left their sites, which isn't counted, whether the host or a guest holds the further electrons. It would lie under the more positive charges for a Fermi level above 5.49 eV.", "The search of S_O–W_Hf went no further than +8, its own limit, though its parts alone reach +10 in all, so near the valence band a level may be missing and the binding too weak.", "In HSE06 the host traps a hole by itself, 0.10 eV from the band's edge, so a further one that a defect holds no more than 0.05 eV deeper isn't counted."]}, "run_times": ["search of many r²SCAN relaxations, four at a time, in the small cell, 18 runs (96 atoms): 2,257 to 7,645 s each on 16 vCPUs (AMD EPYC, Intel Xeon).", "r²SCAN relaxation, in the main cell, 133 runs: 79 to 600 s each on 8 vCPUs (AMD EPYC, Intel Xeon).", "HSE06 band edges, in the primitive cell (12 atoms): 17 s on 32 vCPUs (AMD EPYC).", "r²SCAN band edges, in the primitive cell, 2 runs (12 atoms): 8 to 42 s each on 32 vCPUs (AMD EPYC).", "HSE06 relaxation, in the main cell, 58 runs: 7 to 34 s each on one H100.", "r²SCAN relaxation, in the large cell: 94 s on 32 vCPUs (AMD EPYC).", "r²SCAN relaxation, in the large cell, 9 runs: 7 to 17 s each on one H100.", "PBE0 relaxation, in the main cell, 10 runs: 7 to 16 s each on one H100.", "PBE0 band edges, in the primitive cell (12 atoms): 15 s on 32 vCPUs (AMD EPYC)."]}